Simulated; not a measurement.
{"formula": "Hf3N4", "space_group": "I-43d", "property": "point defect", "of": {"defect": "N vacancy"}, "method": {"name": "DD-RSH-CAM supercell at one k-point, with the atoms held where r²SCAN left them after a search in PBEsol, and corrected for its size", "program": "VASP 6.6.1, with our DFT code for the band gap and the permittivities, and pydefect 0.10.1 for the correction", "known_error": "Seven anion vacancies' levels were 0.2 eV from measured ones on average."}, "notes": ["Charges from +3 to +1 were calculated, in a supercell of 56 atoms whose images lie 9.5 Å apart. There, at one mean-value k-point, away from Γ, VASP relaxed five defect structures with PBEsol, and then, with r²SCAN, the best at each charge that the defect held. A relaxation stops, often at its first step in the second functional, once it is predicted to gain under 4 meV more in the first or 8 meV in the second, and that gain is counted. One that runs out of steps may have up to 50 meV left. The size correction (after Kumagai and Oba) uses a static permittivity of 41.", "A shallow level's depth isn't the hybrid's own, since the model takes its mass and permittivity from the study in r²SCAN.", "The remaining notes are on the crystal's structure and ground state.", "The measured crystal that matches it was made under high pressure, and may be only metastable at normal pressure.", "A real form can lie above another if it is made at high pressure or temperature. DFT can also misrank two forms, as r²SCAN puts rutile above anatase, and hcp Co above bcc.", "The gap in r²SCAN is typically 20 to 30% too narrow, by our tests.", "With spin–orbit coupling a gap in r²SCAN is usually too narrow, so it needn't be nearer the real one than the gap without."], "caution": "Some of these results are doubtful; see the notes after them.", "structure": {"cell": {"a": 6.708}, "sites": [["Hf", "12a", 0.375, 0, 0.25], ["N", "16c", 0.0649, 0.0649, 0.0649]], "relaxed_in": "r²SCAN", "starting_structure": "a measured one from the Crystallography Open Database"}, "values": {"host_band_gap_eV": 1.87, "stable_charges": [3, 2, 1, 0], "further_charges_may_be_stable": true, "transition_levels": [{"charges": "+3/+2", "above_valence_band_eV": 0.55, "below_conduction_band_eV": 1.33}, {"charges": "+2/+1", "above_valence_band_eV": 0.81, "below_conduction_band_eV": 1.06}, {"charges": "+1/0", "above_valence_band_eV": 1.87, "below_conduction_band_eV": 0.0, "kind": "shallow donor"}]}, "ground_state": {"method": "r²SCAN", "program": "our DFT code", "energy_above_hull_meV_per_atom": 87, "magnetic_order": "none"}, "notes_on_the_results": {"notes": ["VASP then ran DD-RSH-CAM on three of the defect's structures and on the perfect cell, with the atoms held. Those are the states that were stable in r²SCAN or might become so, and the hybrid hasn't tested any other charge. The valence-band top is the perfect cell's highest level, moved by r²SCAN's step from its k-point to the true top, and the gap of 1.9 eV is DD-RSH-CAM's by our DFT code. These values leave out spin–orbit coupling, which narrows the ground state's gap by 0.11 eV. DD-RSH-CAM's share of exact exchange falls from 100% at short range to 10% at long range, which is the inverse of the crystal's electronic permittivity, and is half way between at 0.3 Å. Where a band edge is made of d levels whose shell isn't full, DD-RSH-CAM's gap can be far too wide: by 1 to 3 eV in the monoxides from MnO to NiO (Liu et al., 2020, J. Phys.: Condens. Matter 32, 015502). In our tests it is 0.7 eV too wide in TiO₂, whose shell is empty, and in LiCoO₂, whose cobalt has no moment, it is 6.5 eV where HSE06 gives 4.2.", "As the Fermi level rises through the gap, the defect's charge goes from +3 to +2, then +1, then 0. (+3/+2) lies 0.55 eV above the valence-band top and 1.33 eV below the conduction-band bottom. (+2/+1) lies 0.81 eV above the valence-band top and 1.06 eV below the conduction-band bottom. (+1/0) is shallow: no supercell had that charge, and a hydrogen-like model with a calculated band mass of 0.43 free-electron masses binds it by under 0.01 eV. No negative state was found to be stable in the gap.", "Counting from the valence-band top, the study from r²SCAN's energies, in HSE06's gap of 1.9 eV, has (+3/+2) at 0.56 eV; (+2/+1) at 0.89 eV; (+1/0) shallow, under 0.01 eV from the conduction-band bottom by a hydrogen-like model. That puts (+3/+2) 1.39 eV and (+2/+1) 1.06 eV below HSE06's conduction-band bottom.", "At a charge of +3, its 6 nearest Hf (at first 2.19 to 2.46 Å away) move about 0.1 Å outwards, and its 3 nearest N (at first 2.63 Å away) move about 0.25 Å inwards. At a charge of +2, with one unpaired electron and 55% of the atoms' spin on three Hf, its 6 nearest Hf (at first 2.19 to 2.46 Å away) move about 0.1 Å outwards, and its 3 nearest N (at first 2.63 Å away) move about 0.15 Å inwards. At a charge of +1, its 6 nearest Hf (at first 2.19 to 2.46 Å away) move about 0.05 Å outwards, and its 3 nearest N (at first 2.63 Å away) move about 0.1 Å inwards.", "No run was made at a charge of 0, so a deeper state there isn't ruled out. No run was made at a negative charge, since the search stops where PBEsol shows no level of the defect's own for more electrons, so such a state isn't ruled out. No search was made for a distortion that traps its electron on the host's atoms, and one so light is taken to stay free.", "The remaining notes are on the crystal's structure and ground state.", "The crystal lies 87 meV per atom above another structure of this formula, one from OQMD in space group C2/m."]}, "run_times": {"this_property": ["Our DFT code, r²SCAN DFPT permittivity and Born charges with their ground state (14 atoms, 6×6×6 k-mesh, further k-points of its own for the field's response): 16 s on 16 vCPUs (AMD EPYC).", "Our DFT code, RPA@r²SCAN dielectric matrix at one q-point with its ground state (14 atoms, 2×2×2 k-mesh, 630 empty bands, 150 eV screening cutoff): 13 s on 16 vCPUs (AMD EPYC).", "Our DFT code, DD-RSH-CAM single point (14 atoms, 5×5×5 k-mesh): 49 s on 16 vCPUs (AMD EPYC).", "Our DFT code, DD-RSH-CAM's screened stand-in single point with band energies (14 atoms, 5×5×5 k-mesh, bands at 1 k-point): 79 s on 16 vCPUs (AMD EPYC).", "Our DFT code, HSE06 single point with band energies (14 atoms, 5×5×5 k-mesh, bands at 1 k-point): 54 s on 16 vCPUs (AMD EPYC).", "Our DFT code, r²SCAN single point with band energies (14 atoms, 5×5×5 k-mesh, bands at 4 k-points): 10 s on 4 vCPUs (AMD EPYC).", "Our DFT code, r²SCAN DFPT Γ-point phonons, permittivity and Born charges with their ground state (14 atoms, 6×6×6 k-mesh, further k-points of its own for the field's response): 65 s on 16 vCPUs (AMD EPYC).", "pydefect, finite-size charge corrections, 11 runs: 2 to 3 s each on 4 vCPUs, summing to 23 s.", "Its runs, timed or not, include those on the perfect crystal, and the semilocal search for the defect's structures."]}}